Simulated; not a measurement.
{"step": "MoBr4* → MoBr3* + Br*", "covered_by": "N(CH3)2*, 5 in the cell, or 3.7 a nm²", "face": "Mo₃Si(110)", "about": "Part of a network of reactions for the thermal atomic layer deposition of Mo3Si on itself. The slab was cut from the crystal at rev-vdW-DF2's lattice (a = 4.891 Å), and is 6.7 Å thick, with its lowest 44% of atoms held and Si outermost. In rev-vdW-DF2 it had the lowest surface energy of 15 endings of 5 low-index faces that aren't polar, each in its smallest cell, at chemical potentials midway between those of the film's equilibria with its two neighbouring solids. In rev-vdW-DF2's tests of this slab with Cl, CO and an adatom, a finer k-mesh than the energies' moved an energy of adsorption by up to 0.008 eV (0.5%), a wider cell (where the site was the same) by 0.005 eV (0.3%), and more held layers by 0.05 eV (3.1%), where the percentages are of those energies' mean size.", "method": "Plane-wave PAW DFT in our DFT code. rev-vdW-DF2 made the structures and vibrations, from starts that learned potentials proposed, and r²SCAN+rVV10, optB88-vdW and RPBE are single points on those structures. optB88-vdW is close kin to rev-vdW-DF2, so their agreement shows little. RPBE has no dispersion, so it binds large fragments too weakly, to the slab and to each other. A star marks what is adsorbed. Energies are electronic, with no zero-point energy unless they say so. PET-MAD ran with D3 dispersion. The slab is Mo48Si24, with its lowest 32 atoms held, in a cell of 1.35 nm² by 22.5 Å, with a dipole correction. Its k-mesh is 2×2 shifted for structures and 3×3 shifted for energies, which are extrapolated from a Gaussian smearing of 0.2 eV. Each energy had a search for lower electronic states. rev-vdW-DF2's also tested for a magnet, and the other methods have spin only where it found one. In a bond or a structure the slab's atoms are marked (s) and the layer's (l), and z is from the slab's highest atom under the layer alone. Atoms count as bonded within 1.22 times the sum of their covalent radii plus 0.1 Å, and hollows of different stacking aren't told apart. Wavenumbers are with the slab held still, so by the reduced mass the stretch of a bond to one of its atoms is too low, by up to about half where that atom is much the lighter. The layer is held still too, so the stretch of a heavy atom's bond to one of its light atoms can be several times too low. The layer's copies are spectators, and whatever the equation names is added to them. Every structure has that same count, which stay whole on the slab but are arranged anew, and its energy is taken against the layer alone, as its own search arranged it, which needn't be the lowest way. What is added can squeeze the spectators into the rest of a small cell, which can cost more than on a wide face at this coverage. Only a metal atom that is added, bare or in a complex, may bond to spectators, and not if one of its ligands is their like. Any other bond to one counts as another species, and so as another step. Whether such a layer would form, or last at a process's temperature, isn't tested here. Each reactant and product is at its lowest found, in a cell of its own with the whole layer. But MoBr4* was sought by landing the free molecule, so a lower form may lie behind a barrier. A path may pass through such a form, and the values still count from the given one.", "the_layer_alone_in_rev-vdW-DF2": {"copies_by_their_bonds": {"N to 1 Mo and 1 Si": 3, "N to 1 Si": 2}}, "search": "The learned potential PET-MAD began 18 scans and 40 guesses with the bonds half made, tried tops in 64 further arrangements of the spectators, and refined the lowest. A further search put DFT's top on the clean face among the spectators. DFT tried only the lowest few paths, and a lower one may exist. Moves between sites, of the spectators too, are taken to be faster than the step.", "known_errors": ["Against 15 barriers of small molecules on Ru, Rh, Ir and NiAl, derived from measurements (three are those of functionals that match molecular beams, one of them RPBE), the mean absolute error was 0.41 eV (46% of the mean size) in rev-vdW-DF2, 0.50 (55%) in r²SCAN+rVV10, 0.35 (39%) in optB88-vdW and 0.16 (18%) in RPBE. On average rev-vdW-DF2 put the 7 from the gas 0.56 eV (77%) too low, the 5 splittings on the surface 0.29 eV (31%) too low and the 3 recombinations 0.28 eV (22%) too high. In rev-vdW-DF2, 29 differences between them of over 0.2 eV (0.87 on average) were 58% off, and 86% had the right sign. So rev-vdW-DF2 missed our pass mark (0.2 eV and 25%, with differences under 50% off and 85% right in sign). RPBE met it. Trends between faces are barely tested. No measured case had a halogen, a precursor or a large ligand, or was on Mo or a silicide.", "In all 26 whole reactions that were checked against tabulated enthalpies (of metal halides, carbonyls and RuO₄), all four methods put the way from the gaseous precursor to the film too far uphill, by a mean 1.6 to 1.9 eV a molecule (47% to 57% of the mean size). Their spread doesn't show this error, and how it's shared among the steps is unknown.", "That check is of clean faces. Among spectators only two values were checked, water's binding among O on Ru and CO's barrier to burning among O on Rh (with 0.44 of a layer, against the measured 0.5), and the mean absolute error was 0.18 eV (20% of the mean size) in rev-vdW-DF2, 0.33 (37%) in r²SCAN+rVV10, 0.18 (21%) in optB88-vdW and 0.27 (30%) in RPBE. These are too few for a pass.", "A lower arrangement may exist. A fragment that is no step's reactant has seldom had such a start.", "Of 161 random states and tops on covered faces, a search twice as long from another seed found one lower by over 0.1 eV for 29 (18%), by 1.12 eV at most, and only a higher one for 25. It found one for 1 of the 2 that had none.", "In 14 random cases with no spin in the narrower cells, VASP's r²SCAN+rVV10 gave the saddles' heights over their two ends within 0.008 eV of this program's on average (1.0% of their mean size), and 0.04 eV at worst."], "outcome": "The top is a saddle that was converged on DFT's forces, with a negative curvature along its mode. DFT relaxations from its two sides gave the structures before and after it. Those could stop at 0.05 eV/Å, so either may be a shelf and no true minimum.", "top_above_the_reactants_eV": {"covered": {"rev-vdW-DF2": 0.23, "r²SCAN+rVV10": 0.19, "optB88-vdW": 0.23, "RPBE": 0.28, "range": "0.09 eV, 39% of their mean size (0.04 eV without RPBE)"}, "clean": {"rev-vdW-DF2": 0.17, "r²SCAN+rVV10": 0.17, "optB88-vdW": 0.23, "RPBE": 0.31}}, "top_above_the_free_molecule_eV": {"covered": {"rev-vdW-DF2": -2.02, "r²SCAN+rVV10": -2.01, "optB88-vdW": -1.91, "RPBE": 1.14, "range": "3.16 eV, 179% of their mean size (0.11 eV without RPBE)", "signs": "differ, but only by RPBE's"}, "clean": {"rev-vdW-DF2": -3.44, "r²SCAN+rVV10": -3.16, "optB88-vdW": -3.29, "RPBE": -1.42}}, "rise_of_the_top_from_the_clean_face_eV": {"rev-vdW-DF2": 1.41, "r²SCAN+rVV10": 1.15, "optB88-vdW": 1.38, "RPBE": 2.56, "range": "1.41 eV, 87% of their mean size (0.26 eV without RPBE)", "signs": "agree"}, "rates": {"about": "By transition-state theory, at kT/h over the highest in free energy of the top and the two sides, with no tunnelling, diffusion or count of equivalent paths. Where two fragments meet, a constant is per site, and is to be multiplied by both coverages. The adsorbate's atoms vibrate harmonically on a rigid slab, with imaginary modes and those under 50 cm⁻¹ raised to that, which understates the entropy of what is loosely bound. They leave out the layer's own vibrations and the entropy of its arrangements. The products apart have no energy here, so no rise to them is counted.", "°C": [200, 300, 400], "forward": {"rev-vdW-DF2_zero_point_change_to_the_top_eV": 0.0, "rev-vdW-DF2_prefactor_over_the_top_at_300_°C_per_s": "1.5e+12", "log10_rate_constant_per_s": {"rev-vdW-DF2": [9.8, 10.2, 10.5], "r²SCAN+rVV10": [10.2, 10.5, 10.8], "optB88-vdW": [9.7, 10.2, 10.5], "RPBE": [9.2, 9.8, 10.1], "range": [1.0, 0.7, 0.7], "range_without_RPBE": [0.5, 0.3, 0.3]}}, "from_the_gas": {"about": "Of an ideal gas that is trapped at every collision, and then either leaves or takes this step, on 15 sites a nm². It assumes a free way to where the path begins, which may be a ready hole in the layer, so the real chance may be orders of magnitude lower.", "collisions_per_site_and_s_at_10_Pa": [4000.0, 3600.0, 3300.0], "log10_chance_per_collision_if_the_way_in_is_free": {"rev-vdW-DF2": [0.0, 0.0, 0.0], "r²SCAN+rVV10": [0.0, 0.0, 0.0], "optB88-vdW": [0.0, 0.0, 0.0], "RPBE": [-19.8, -17.5, -15.8], "range": [19.8, 17.5, 15.8], "range_without_RPBE": [0.0, 0.0, 0.0]}}}, "in_rev-vdW-DF2": {"apart": {"MoBr4*": "Mo to 4 Mo and 2 Si; Br to 1 Mo and 1 Si; Br to 1 Si; Br to 1 Mo"}, "along_the_path": {"before": {"eV_against_the_top_on_the_structures_mesh": -0.23, "parting_Mo1–Br4_Å": 2.75, "bonded": "Mo to 4 Mo and 2 Si; Br to 1 Mo and 1 Si; Br to 1 Si; Br to 1 Mo"}, "top": {"eV_against_the_top_on_the_structures_mesh": 0.0, "parting_Mo1–Br4_Å": 3.33, "bonded": "Mo to 4 Mo and 2 Si; Br to 1 Mo; Br to 1 Si; Br to 1 Mo and 1 Si"}, "after": {"eV_against_the_top_on_the_structures_mesh": -0.28, "parting_Mo1–Br4_Å": 4.25, "bonded": "Mo to 4 Mo and 2 Si; Br to 1 Mo (×2); Br to 1 Mo and 1 Si"}}, "at_the_top": {"bonds_to_the_slab_Å": {"Mo1–Si(s)": [2.43, 2.57], "Mo1–Mo(s)": [2.79, 2.92, 3.36, 3.42], "Br2–Mo(s)": [2.63], "Br4–Si(s)": [2.5], "Br5–Mo(s)": [2.61], "Br5–Si(s)": [2.88]}, "own_bonds_Å": {"Mo1–Br2": 2.51, "Mo1–Br3": 2.65, "Mo1–Br5": 2.6}, "bader_charge_e": -1.23, "bader_charges_e": {"Mo1": 0.7, "Br2": -0.43, "Br3": -0.53, "Br4": -0.54, "Br5": -0.43}, "work_function_eV": {"the_layer_alone": 3.42, "with_it": 4.27}, "wavenumbers_cm-1": "23i 60 62 72 79 99 112 115 129 151 162 172 184 200 250", "to_the_nearest_spectators_Å": ["Br4–H(l) 2.49", "Br3–H(l) 2.83", "Br2–C(l) 3.16"], "structure_Å": "Mo1 0.00 0.00 0.97; Br2 -0.08 -2.32 1.94; Br3 1.16 0.35 3.33; Br4 -3.11 0.17 2.16; Br5 -0.62 2.42 1.71; Mo(s) -0.27 0.32 -1.79; Mo(s) 1.70 -1.16 -1.68; Mo(s) 0.12 2.96 -0.73; Mo(s) -0.62 -2.36 -0.63; Si(s) 1.90 1.02 -0.15; Si(s) -2.28 -0.41 -0.13; Si(s) -2.26 3.86 -0.17; H(l) -5.57 -0.16 2.21; H(l) 3.30 2.11 2.74; C(l) -2.07 -4.58 2.88"}}, "notes": ["In RPBE the reactant lies above the free molecule at this structure, so barriers and rates from that state mean little there."], "doubts": ["The barrier to getting through the layer from the gas has no estimate here, and may be what limits this step.", "Some of these results are doubtful; see the notes after them."], "notes_on_the_results": {"doubts": ["On PET-MAD 58 of 112 starts of MoBr4* on the clean face broke up, so it may split as it lands. Its state is only the lowest that stayed whole."]}, "run_times": ["a search for a fragment's layers with the learned potential PET-MAD (162 atoms): 3,865 s on 16 vCPUs (AMD EPYC).", "anneals by molecular dynamics, and relaxations with a learned potential, and not DFT (117 atoms): 123 s on one shared H100.", "relaxations with a learned potential, and not DFT (117 atoms): 2 s on one shared H100.", "rev-vdW-DF2 relaxation of a slab in our DFT code, 5 runs (117 atoms): 153 to 510 s each on 16 vCPUs (AMD EPYC, Intel Xeon).", "rev-vdW-DF2 single point on a slab in our DFT code, with a search for lower electronic states, 4 runs (117 to 122 atoms): 31 to 631 s each on 16 vCPUs (AMD EPYC, Intel Xeon).", "a search for a fragment's poses with the learned potential PET-MAD (77 atoms): 1,375 s on 16 vCPUs (AMD EPYC).", "a search for a step's saddles with the learned potential PET-MAD, 3 runs (77 to 122 atoms): 963 to 2,480 s each on 16 vCPUs (AMD EPYC, Intel Xeon).", "a search for a fragment's poses among spectators with the learned potential PET-MAD (122 atoms): 1,703 s on 16 vCPUs (Intel Xeon).", "rev-vdW-DF2 search for a saddle and its ends in our DFT code, with the learned potential PET-MAD choosing the steps, 3 runs (122 atoms): 814 to 1,432 s each on 16 vCPUs (Intel Xeon).", "r²SCAN+rVV10 single point on a slab in our DFT code, with a search for lower electronic states, 2 runs (117 to 122 atoms): 258 to 651 s each on 16 vCPUs (Intel Xeon).", "optB88-vdW single point on a slab in our DFT code, with a search for lower electronic states, 2 runs (117 to 122 atoms): 50 to 115 s each on 16 vCPUs (AMD EPYC, Intel Xeon).", "RPBE single point on a slab in our DFT code, with a search for lower electronic states, 2 runs (117 to 122 atoms): 68 to 149 s each on 16 vCPUs (Intel Xeon).", "rev-vdW-DF2 force constants of an adsorbate by finite differences in our DFT code (122 atoms): 1,468 s on 16 vCPUs (Intel Xeon)."]}